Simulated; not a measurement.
{"subject": "A step of wet etching: the Ge–O bond of Ge(OH)₃–OGe(OH)₃, attacked in water by NH₃, with 3 further water molecules", "context": "The cluster is a free molecule that stands for one site of GeO₂, with no lattice to hold it. The etchant is met in ammonia and the SC-1 clean. Clusters and etchants are crossed systematically, so this needn't be a workable etch, and one step's rate isn't a film's etch rate.", "cluster_smiles": "[OH][Ge]([OH])([OH])[O:2][Ge:1]([OH])([OH])[OH]", "etchant_smiles": "[NH3:3]", "numbered_atoms": "1 is the centre, 2 leaves it, and 3 or an atom like it attacks. Protons on N, O, S and halogens are free to move, so the names are of the starting forms.", "total_charge": 0, "method": {"search": "A learned potential (OrbMol-v2), with a correction for the solvent that we fitted to DFT, searched at random for the complexes, intermediates and saddles, with protons passing directly or by way of the other molecules. It kept only paths on which the named etchant breaks the named bond, though a water may bind the centre too, and which leave the cluster's other bonds whole. So an attack by another of the molecules, on another bond or on a capping group may be faster. Most of that search ran on a quicker network that we taught to copy the potential, which then refined the lowest. All structures are closed shells, so no path by way of radicals, or of the solid's own electrons and holes, was searched.", "structures_and_vibrations": "B3LYP-D4 in PySCF, in a C-PCM continuum of water with SMD's radii (but at least 2 Å for metals), then converged the lowest candidates, followed each saddle downhill to both its ends by relaxations in short steps, and gave the vibrations, by differences of its forces. Its basis is def2-SVP on H to F, and def2-TZVP on heavier atoms without the main groups' f functions, with diffuse functions on N, chalcogens and halogens. Every structure, vibration and energy here is from DFT or beyond. ", "energies": "Final energies are single points by PySCF, in the def2-TZVPD basis with density fitting, in SMD's continuum of water at 25 °C, with SMD18's radii for Br and I and at least 2 Å for each metal. Elements past Kr have def2's scalar-relativistic core potentials, and there is no other relativity, no spin–orbit coupling and no counterpoise correction. The second continuum is C-PCM, with 1.2 times the van der Waals radii (1.32 Å for H, and at least 2.4 Å for metals) and no surface tensions. The values in a vacuum are on the same structures. There most ions with two or more negative charges don't bind their last electrons, which only the basis holds in. CCSD(T) is a composite estimate of its basis limit in a vacuum, with ωB97M-V's solvation energy added: Hartree–Fock in quadruple zeta, MP2's correlation extrapolated from triple and quadruple zeta (both by PySCF), and Psi4's DLPNO-CCSD(T) less its local MP2 in triple zeta, with its normal cut-offs, but for a tight one on pairs and looser ones on triples. The bases are jun-cc-pV(n+d)Z for H, B to F and Al to Cl, cc-pwCVnZ for the d block, and aug-cc-pwCVnZ less its highest diffuse shell for the heavier p block, with core potentials from Cu on. The d block's outer cores and the heavier p block's d shells are correlated, and other cores are frozen. On 14 small reactions of ours, the local approximation was 0.014 eV (0.6% of their mean size) from canonical CCSD(T) on average, and at most 0.04 eV (3%), and bound every complex a little too weakly.", "charges_and_bond_orders": "Charges, Wiberg's bond orders (both in intrinsic atomic orbitals) and frontier levels are ωB97M-V's in SMD. Atoms are numbered by their lines in that point's own structure, and angles are in degrees.", "free_energies": "A free energy adds to each method's energy the zero-point and thermal terms of a rigid rotor and harmonic oscillator, with Grimme's free-rotor entropy for soft modes, at 1 mol/L. Each state is the lowest arrangement that was found for it, with no symmetry number or entropy of conformers, so values are for one bond. Changes of conformer and of hydrogen bonds, the moves of protons away from an intermediate's centre or within the reactants' and products' complexes, and a metal's uptake of water are all taken to be fast.", "barriers_and_rates": "The barrier is the largest rise in free energy along the path, from the separate reactants, their complex, or any intermediate that is reached before that rise's top. B3LYP-D4, with estimated thermal terms, judges which minima off the path are so reached. But where such a minimum seemed deep enough to raise the barrier, and its way in lay within about 30 kJ/mol of that top, ωB97M-V at 25 °C settles it for all methods. Every method's barrier is along the path that is lowest by ωB97M-V, which needn't be its own lowest. Rates are Eyring's, with no tunnelling or recrossing. The continuum is that of pure water at 25 °C at every temperature, which is a rough stand-in for a hot or concentrated bath, and its own entropy is counted in the energy. Bringing molecules together costs a gas's entropy here, so a barrier from the separate reactants probably grows too fast with temperature, by roughly 15 kJ/mol in 100 K, and these rates give no reliable activation energy."}, "known_errors": "These calculations missed their check against measurements, in every method. On 31 measured rates of molecules in water, ωB97M-V's barriers are 13 kJ/mol (17%) off on average, which is over a hundredfold in rate. It orders 49 of 53 clearly different pairs of molecules' rates rightly, but its differences are about as far off as the measured ones are large. Against 19 etch rates of Si, Ge and their compounds, each taken as one site's barrier, it's 27 kJ/mol (30%) off, and orders only 16 of 21 clear pairs rightly, so it doesn't predict selectivities. Its 22 activation energies are 30 kJ/mol (51%) too low on average. No molecule tested an oxidation, fluoride's attack on Si, or any bond of Si or Ge but Si–O, and nothing tested HfO₂, ZrO₂, a low-k film or any III–V compound but AlN. In our own tests, three new searches in place of the one, with an earlier and less thorough way of following them up, moved 102 barriers by 4 kJ/mol (6%) on average, 13 of them by over 10, and by at most 26. Converging and vibrating the structures again in a triple-zeta basis on every atom moved 21 smaller cases' barriers by 1.2 kJ/mol (1.4%) on average, and by at most 4. The forces leave out the grid's response. Adding it, on a finer grid, moved 34 structures' free energies by 0.3 kJ/mol on average (0.4% of a typical barrier), and by at most 3.", "separate_reactants": {"about": "The zero of every level is the cluster alone at 1 mol/L, and the etchant together with its waters at 1 mol/L, each in the continuum.", "cluster": {"centre": "Ge6", "centre's_charge": 1.8, "centre's_neighbours": [{"atoms": "Ge6–O5", "group": "O(Ge), which leaves", "length_ang": 1.78, "bond_order": 0.73, "charge": -0.94, "hydrogen_bonds_accepted": 0}, {"atoms": "Ge6–O7", "group": "OH", "length_ang": 1.769, "bond_order": 0.79, "charge": -0.87, "hydrogen_bonds_accepted": 0, "angle_from_the_leaving_atom": 110}, {"atoms": "Ge6–O8", "group": "OH", "length_ang": 1.774, "bond_order": 0.78, "charge": -0.88, "hydrogen_bonds_accepted": 0, "angle_from_the_leaving_atom": 110}, {"atoms": "Ge6–O9", "group": "OH", "length_ang": 1.768, "bond_order": 0.79, "charge": -0.87, "hydrogen_bonds_accepted": 0, "angle_from_the_leaving_atom": 111}], "highest_filled_eV": -11.494, "lowest_empty_eV": 0.254}, "etchant_with_its_waters": {"molecules": "NH₃ + 3 H₂O", "highest_filled_eV": -10.594, "imaginary_modes_counted_as_real_per_cm": ["14i"]}}, "mechanism": "associative: the centre takes a new group, and the bond breaks afterwards", "lowest_path_found": [{"point": "the reactants' complex", "molecules": "Ge₂H₅O₇⁻ + NH₄⁺ + 3 H₂O", "free_energy_at_25_C_kJ_per_mol": {"ωB97M-V": 12.9, "PBE0-D3(BJ)": 2.9, "r²SCAN-D4": -3.3, "LC-ωPBE-D3(BJ)": 14.1, "ωB97M-V in C-PCM": 9.1}, "energy_without_thermal_terms_by_ωB97M-V_kJ_per_mol": -70.2, "centre": "Ge6", "centre's_charge": 1.77, "centre's_neighbours": [{"atoms": "Ge6–O5", "group": "O(Ge), which leaves", "length_ang": 1.767, "bond_order": 0.77, "charge": -0.96, "hydrogen_bonds_accepted": 0}, {"atoms": "Ge6–O7", "group": "OH", "length_ang": 1.767, "bond_order": 0.8, "charge": -0.89, "hydrogen_bonds_accepted": 0, "angle_from_the_leaving_atom": 113}, {"atoms": "Ge6–O8", "group": "OH", "length_ang": 1.774, "bond_order": 0.78, "charge": -0.87, "hydrogen_bonds_accepted": 0, "angle_from_the_leaving_atom": 108}, {"atoms": "Ge6–O9", "group": "OH", "length_ang": 1.783, "bond_order": 0.74, "charge": -0.86, "hydrogen_bonds_accepted": 1, "angle_from_the_leaving_atom": 110}]}, {"point": "saddle 1", "what": "Between the two ends of its descents, Ge6–N10 forms.", "unstable_mode_per_cm": "146i", "that_mode_mostly_changes": ["Ge6–N10"], "free_energy_at_25_C_kJ_per_mol": {"ωB97M-V": 26.5, "PBE0-D3(BJ)": 27.5, "r²SCAN-D4": 20.6, "LC-ωPBE-D3(BJ)": 32.6, "ωB97M-V in C-PCM": 24.1}, "energy_without_thermal_terms_by_ωB97M-V_kJ_per_mol": -51.8, "centre": "Ge6", "centre's_charge": 1.75, "centre's_neighbours": [{"atoms": "Ge6–O5", "group": "O(Ge), which leaves", "length_ang": 1.774, "bond_order": 0.74, "charge": -0.94, "hydrogen_bonds_accepted": 0}, {"atoms": "Ge6–O7", "group": "OH", "length_ang": 1.779, "bond_order": 0.76, "charge": -0.86, "hydrogen_bonds_accepted": 1, "angle_from_the_leaving_atom": 115}, {"atoms": "Ge6–O8", "group": "OH", "length_ang": 1.771, "bond_order": 0.8, "charge": -0.86, "hydrogen_bonds_accepted": 0, "angle_from_the_leaving_atom": 115}, {"atoms": "Ge6–O9", "group": "OH", "length_ang": 1.805, "bond_order": 0.7, "charge": -0.85, "hydrogen_bonds_accepted": 1, "angle_from_the_leaving_atom": 100}, {"atoms": "Ge6–N10", "group": "NH₃", "length_ang": 2.818, "bond_order": 0.12, "charge": -0.84, "hydrogen_bonds_accepted": 0, "angle_from_the_leaving_atom": 79}]}, {"point": "intermediate 1", "what": "an adduct", "molecules": "Ge₂H₉NO₇ + 3 H₂O", "free_energy_at_25_C_kJ_per_mol": {"ωB97M-V": 0.8, "PBE0-D3(BJ)": 1.9, "r²SCAN-D4": -7.6, "LC-ωPBE-D3(BJ)": 5.9, "ωB97M-V in C-PCM": -4.3}, "energy_without_thermal_terms_by_ωB97M-V_kJ_per_mol": -86.8, "centre": "Ge6", "centre's_charge": 1.7, "centre's_neighbours": [{"atoms": "Ge6–O5", "group": "O(Ge), which leaves", "length_ang": 1.879, "bond_order": 0.57, "charge": -0.94, "hydrogen_bonds_accepted": 1}, {"atoms": "Ge6–O7", "group": "OH", "length_ang": 1.817, "bond_order": 0.69, "charge": -0.85, "hydrogen_bonds_accepted": 1, "angle_from_the_leaving_atom": 92}, {"atoms": "Ge6–O8", "group": "OH", "length_ang": 1.793, "bond_order": 0.75, "charge": -0.9, "hydrogen_bonds_accepted": 0, "angle_from_the_leaving_atom": 97}, {"atoms": "Ge6–O9", "group": "OH", "length_ang": 1.805, "bond_order": 0.72, "charge": -0.89, "hydrogen_bonds_accepted": 0, "angle_from_the_leaving_atom": 91}, {"atoms": "Ge6–N10", "group": "NH₃", "length_ang": 2.082, "bond_order": 0.44, "charge": -0.75, "hydrogen_bonds_accepted": 0, "angle_from_the_leaving_atom": 176}]}, {"point": "saddle 2", "what": "Between the two ends of its descents, Ge6–O11 forms.", "unstable_mode_per_cm": "70i", "that_mode_mostly_changes": ["Ge6–O11"], "free_energy_at_25_C_kJ_per_mol": {"ωB97M-V": 29.1, "PBE0-D3(BJ)": 34.1, "r²SCAN-D4": 22.3, "LC-ωPBE-D3(BJ)": 35.4, "ωB97M-V in C-PCM": 25.7}, "energy_without_thermal_terms_by_ωB97M-V_kJ_per_mol": -50.1, "centre": "Ge6", "centre's_charge": 1.7, "centre's_neighbours": [{"atoms": "Ge6–O5", "group": "O(Ge), which leaves", "length_ang": 1.836, "bond_order": 0.64, "charge": -0.95, "hydrogen_bonds_accepted": 0}, {"atoms": "Ge6–O7", "group": "OH", "length_ang": 1.809, "bond_order": 0.7, "charge": -0.91, "hydrogen_bonds_accepted": 0, "angle_from_the_leaving_atom": 104}, {"atoms": "Ge6–O8", "group": "OH", "length_ang": 1.863, "bond_order": 0.63, "charge": -0.86, "hydrogen_bonds_accepted": 1, "angle_from_the_leaving_atom": 90}, {"atoms": "Ge6–O9", "group": "OH", "length_ang": 1.829, "bond_order": 0.69, "charge": -0.89, "hydrogen_bonds_accepted": 0, "angle_from_the_leaving_atom": 151}, {"atoms": "Ge6–N10", "group": "NH₃", "length_ang": 2.051, "bond_order": 0.46, "charge": -0.73, "hydrogen_bonds_accepted": 0, "angle_from_the_leaving_atom": 83}, {"atoms": "Ge6–O11", "group": "OH₂", "length_ang": 2.915, "bond_order": 0.07, "charge": -0.75, "hydrogen_bonds_accepted": 1, "angle_from_the_leaving_atom": 77}]}, {"point": "intermediate 2", "what": "an adduct", "molecules": "Ge₂H₁₁NO₈ + 2 H₂O", "free_energy_at_25_C_kJ_per_mol": {"ωB97M-V": 21.2, "PBE0-D3(BJ)": 27.9, "r²SCAN-D4": 12.7, "LC-ωPBE-D3(BJ)": 28.5, "ωB97M-V in C-PCM": 14.6}, "energy_without_thermal_terms_by_ωB97M-V_kJ_per_mol": -66.0, "centre": "Ge6", "centre's_charge": 1.67, "centre's_neighbours": [{"atoms": "Ge6–O5", "group": "O(Ge), which leaves", "length_ang": 1.858, "bond_order": 0.6, "charge": -0.96, "hydrogen_bonds_accepted": 0}, {"atoms": "Ge6–O7", "group": "OH", "length_ang": 1.862, "bond_order": 0.6, "charge": -0.87, "hydrogen_bonds_accepted": 1, "angle_from_the_leaving_atom": 93}, {"atoms": "Ge6–O8", "group": "OH₂", "length_ang": 2.13, "bond_order": 0.32, "charge": -0.7, "hydrogen_bonds_accepted": 0, "angle_from_the_leaving_atom": 83}, {"atoms": "Ge6–O9", "group": "OH", "length_ang": 1.882, "bond_order": 0.59, "charge": -0.87, "hydrogen_bonds_accepted": 1, "angle_from_the_leaving_atom": 94}, {"atoms": "Ge6–N10", "group": "NH₃", "length_ang": 2.052, "bond_order": 0.46, "charge": -0.74, "hydrogen_bonds_accepted": 0, "angle_from_the_leaving_atom": 85}, {"atoms": "Ge6–O11", "group": "OH", "length_ang": 1.858, "bond_order": 0.64, "charge": -0.92, "hydrogen_bonds_accepted": 0, "angle_from_the_leaving_atom": 166}]}, {"point": "saddle 3", "what": "Between the two ends of its descents, H23 moves from O8 to O13 and H28 moves from O13 to O5.", "unstable_mode_per_cm": "443i", "that_mode_mostly_changes": ["O5–H28", "O13–H28"], "free_energy_at_25_C_kJ_per_mol": {"ωB97M-V": 56.3, "PBE0-D3(BJ)": 56.6, "r²SCAN-D4": 36.1, "LC-ωPBE-D3(BJ)": 60.5, "ωB97M-V in C-PCM": 53.1}, "energy_without_thermal_terms_by_ωB97M-V_kJ_per_mol": -28.4, "centre": "Ge6", "centre's_charge": 1.65, "centre's_neighbours": [{"atoms": "Ge6–O5", "group": "O(Ge), which leaves", "length_ang": 2.027, "bond_order": 0.41, "charge": -0.89, "hydrogen_bonds_accepted": 1}, {"atoms": "Ge6–O7", "group": "OH", "length_ang": 1.891, "bond_order": 0.58, "charge": -0.88, "hydrogen_bonds_accepted": 1, "angle_from_the_leaving_atom": 85}, {"atoms": "Ge6–O8", "group": "OH", "length_ang": 1.905, "bond_order": 0.56, "charge": -0.87, "hydrogen_bonds_accepted": 1, "angle_from_the_leaving_atom": 90}, {"atoms": "Ge6–O9", "group": "OH", "length_ang": 1.888, "bond_order": 0.58, "charge": -0.88, "hydrogen_bonds_accepted": 1, "angle_from_the_leaving_atom": 89}, {"atoms": "Ge6–N10", "group": "NH₃", "length_ang": 2.06, "bond_order": 0.45, "charge": -0.74, "hydrogen_bonds_accepted": 0, "angle_from_the_leaving_atom": 82}, {"atoms": "Ge6–O11", "group": "OH", "length_ang": 1.864, "bond_order": 0.63, "charge": -0.93, "hydrogen_bonds_accepted": 0, "angle_from_the_leaving_atom": 172}], "other_changing_bonds": [{"atoms": "O5–H28", "length_ang": 1.295, "bond_order": 0.34}, {"atoms": "O8–H23", "length_ang": 1.614, "bond_order": 0.16}, {"atoms": "O13–H28", "length_ang": 1.141, "bond_order": 0.49}], "other_imaginary_modes_counted_as_real_per_cm": ["33i"]}, {"point": "intermediate 3", "what": "an adduct", "molecules": "Ge₂H₁₁NO₈ + 2 H₂O", "free_energy_at_25_C_kJ_per_mol": {"ωB97M-V": 34.9, "PBE0-D3(BJ)": 39.4, "r²SCAN-D4": 24.6, "LC-ωPBE-D3(BJ)": 40.6, "ωB97M-V in C-PCM": 30.8}, "energy_without_thermal_terms_by_ωB97M-V_kJ_per_mol": -51.7, "centre": "Ge6", "centre's_charge": 1.67, "centre's_neighbours": [{"atoms": "Ge6–O5", "group": "OH(Ge), which leaves", "length_ang": 2.254, "bond_order": 0.25, "charge": -0.81, "hydrogen_bonds_accepted": 0}, {"atoms": "Ge6–O7", "group": "OH", "length_ang": 1.861, "bond_order": 0.62, "charge": -0.85, "hydrogen_bonds_accepted": 1, "angle_from_the_leaving_atom": 85}, {"atoms": "Ge6–O8", "group": "OH", "length_ang": 1.867, "bond_order": 0.61, "charge": -0.87, "hydrogen_bonds_accepted": 1, "angle_from_the_leaving_atom": 82}, {"atoms": "Ge6–O9", "group": "OH", "length_ang": 1.867, "bond_order": 0.61, "charge": -0.86, "hydrogen_bonds_accepted": 1, "angle_from_the_leaving_atom": 86}, {"atoms": "Ge6–N10", "group": "NH₃", "length_ang": 2.053, "bond_order": 0.46, "charge": -0.73, "hydrogen_bonds_accepted": 0, "angle_from_the_leaving_atom": 80}, {"atoms": "Ge6–O11", "group": "OH", "length_ang": 1.838, "bond_order": 0.66, "charge": -0.92, "hydrogen_bonds_accepted": 0, "angle_from_the_leaving_atom": 172}]}, {"point": "saddle 4", "what": "Between the two ends of its descents, Ge6–O5 breaks.", "unstable_mode_per_cm": "45i", "that_mode_mostly_changes": ["O5–Ge6"], "free_energy_at_25_C_kJ_per_mol": {"ωB97M-V": 36.5, "PBE0-D3(BJ)": 40.5, "r²SCAN-D4": 27.0, "LC-ωPBE-D3(BJ)": 42.4, "ωB97M-V in C-PCM": 33.5}, "energy_without_thermal_terms_by_ωB97M-V_kJ_per_mol": -50.4, "centre": "Ge6", "centre's_charge": 1.69, "centre's_neighbours": [{"atoms": "Ge6–O5", "group": "OH(Ge), which leaves", "length_ang": 2.624, "bond_order": 0.12, "charge": -0.85, "hydrogen_bonds_accepted": 0}, {"atoms": "Ge6–O7", "group": "OH", "length_ang": 1.853, "bond_order": 0.64, "charge": -0.85, "hydrogen_bonds_accepted": 1, "angle_from_the_leaving_atom": 79}, {"atoms": "Ge6–O8", "group": "OH", "length_ang": 1.843, "bond_order": 0.65, "charge": -0.85, "hydrogen_bonds_accepted": 1, "angle_from_the_leaving_atom": 80}, {"atoms": "Ge6–O9", "group": "OH", "length_ang": 1.873, "bond_order": 0.61, "charge": -0.86, "hydrogen_bonds_accepted": 1, "angle_from_the_leaving_atom": 85}, {"atoms": "Ge6–N10", "group": "NH₃", "length_ang": 2.032, "bond_order": 0.48, "charge": -0.73, "hydrogen_bonds_accepted": 0, "angle_from_the_leaving_atom": 75}, {"atoms": "Ge6–O11", "group": "OH", "length_ang": 1.817, "bond_order": 0.69, "charge": -0.91, "hydrogen_bonds_accepted": 0, "angle_from_the_leaving_atom": 172}]}, {"point": "the products' complex", "molecules": "GeH₇NO₄ + GeH₄O₄ + 2 H₂O", "free_energy_at_25_C_kJ_per_mol": {"ωB97M-V": 9.7, "PBE0-D3(BJ)": 7.4, "r²SCAN-D4": -2.4, "LC-ωPBE-D3(BJ)": 12.1, "ωB97M-V in C-PCM": 11.0}, "energy_without_thermal_terms_by_ωB97M-V_kJ_per_mol": -79.1, "centre": "Ge6", "centre's_charge": 1.71, "centre's_neighbours": [{"atoms": "Ge6–O5", "group": "OH(Ge), which leaves", "length_ang": 3.998, "bond_order": 0, "charge": -0.9, "hydrogen_bonds_accepted": 0}, {"atoms": "Ge6–O7", "group": "OH", "length_ang": 1.803, "bond_order": 0.71, "charge": -0.86, "hydrogen_bonds_accepted": 1}, {"atoms": "Ge6–O8", "group": "OH", "length_ang": 1.807, "bond_order": 0.73, "charge": -0.89, "hydrogen_bonds_accepted": 0}, {"atoms": "Ge6–O9", "group": "OH", "length_ang": 1.815, "bond_order": 0.69, "charge": -0.84, "hydrogen_bonds_accepted": 1}, {"atoms": "Ge6–N10", "group": "NH₃", "length_ang": 2.089, "bond_order": 0.44, "charge": -0.75, "hydrogen_bonds_accepted": 0}, {"atoms": "Ge6–O11", "group": "OH", "length_ang": 1.869, "bond_order": 0.61, "charge": -0.85, "hydrogen_bonds_accepted": 1}]}], "barrier": {"at_25_C_kJ_per_mol": {"ωB97M-V": 56.3, "PBE0-D3(BJ)": 56.6, "r²SCAN-D4": 43.7, "LC-ωPBE-D3(BJ)": 60.5, "ωB97M-V in C-PCM": 57.4}, "range_over_the_methods_kJ_per_mol": 16.8, "that_range_as_percent_of_ωB97M-V's_barrier": 30, "by_ωB97M-V_it_runs": "from the separate reactants to saddle 3", "its_parts_by_ωB97M-V_kJ_per_mol": {"energy_in_a_vacuum": -75.1, "the_continuum": 46.8, "zero_point_energy": 14.5, "thermal_enthalpy": -11.1, "minus_T_times_entropy": 81.2}, "the_same_rise_by_the_structures'_B3LYP-D4_kJ_per_mol": 52.0}, "rates": [{"celsius": 25, "barrier_by_ωB97M-V_kJ_per_mol": 56.3, "log10_of_the_rate_per_second_with_1_mol_per_L_of_etchant": {"ωB97M-V": 2.9, "PBE0-D3(BJ)": 2.9, "r²SCAN-D4": 5.1, "LC-ωPBE-D3(BJ)": 2.2, "ωB97M-V in C-PCM": 2.7}, "log10_of_the_dilute_rate_constant_from_the_separate_reactants_by_ωB97M-V_L_per_mol_s": 2.9}, {"celsius": 80, "barrier_by_ωB97M-V_kJ_per_mol": 70.6, "log10_of_the_rate_per_second_with_1_mol_per_L_of_etchant": {"ωB97M-V": 2.4, "PBE0-D3(BJ)": 2.4, "r²SCAN-D4": 5.4, "LC-ωPBE-D3(BJ)": 1.8, "ωB97M-V in C-PCM": 2.9}}], "another_path": {"mechanism": "associative: the centre takes a new group, and the bond breaks afterwards", "points": ["the reactants' complex", "saddle 1", "intermediate 1", {"point": "saddle 5", "what": "Between the two ends of its descents, H23 moves from O11 to O5.", "unstable_mode_per_cm": "649i", "that_mode_mostly_changes": ["O11–H23", "O5–H23"], "free_energy_at_25_C_kJ_per_mol": {"ωB97M-V": 68.5, "PBE0-D3(BJ)": 59.8, "r²SCAN-D4": 46.5, "LC-ωPBE-D3(BJ)": 68.5, "ωB97M-V in C-PCM": 77.4}, "energy_without_thermal_terms_by_ωB97M-V_kJ_per_mol": -9.4, "centre": "Ge6", "centre's_charge": 1.71, "centre's_neighbours": [{"atoms": "Ge6–O5", "group": "OH(Ge), which leaves", "length_ang": 1.945, "bond_order": 0.49, "charge": -0.86, "hydrogen_bonds_accepted": 0}, {"atoms": "Ge6–O7", "group": "OH", "length_ang": 1.799, "bond_order": 0.74, "charge": -0.88, "hydrogen_bonds_accepted": 0, "angle_from_the_leaving_atom": 91}, {"atoms": "Ge6–O8", "group": "OH", "length_ang": 1.812, "bond_order": 0.69, "charge": -0.85, "hydrogen_bonds_accepted": 1, "angle_from_the_leaving_atom": 91}, {"atoms": "Ge6–O9", "group": "OH", "length_ang": 1.783, "bond_order": 0.78, "charge": -0.89, "hydrogen_bonds_accepted": 0, "angle_from_the_leaving_atom": 97}, {"atoms": "Ge6–N10", "group": "NH₃", "length_ang": 2.042, "bond_order": 0.47, "charge": -0.74, "hydrogen_bonds_accepted": 0, "angle_from_the_leaving_atom": 175}], "other_changing_bonds": [{"atoms": "O5–H23", "length_ang": 1.202, "bond_order": 0.42}, {"atoms": "O11–H23", "length_ang": 1.22, "bond_order": 0.41}]}, {"point": "intermediate 4", "what": "an adduct", "molecules": "Ge₂H₉NO₇ + 3 H₂O", "free_energy_at_25_C_kJ_per_mol": {"ωB97M-V": 60.6, "PBE0-D3(BJ)": 58.2, "r²SCAN-D4": 45.4, "LC-ωPBE-D3(BJ)": 64.9, "ωB97M-V in C-PCM": 61.5}, "energy_without_thermal_terms_by_ωB97M-V_kJ_per_mol": -29.8, "centre": "Ge6", "centre's_charge": 1.72, "centre's_neighbours": [{"atoms": "Ge6–O5", "group": "OH(Ge), which leaves", "length_ang": 2.053, "bond_order": 0.38, "charge": -0.8, "hydrogen_bonds_accepted": 0}, {"atoms": "Ge6–O7", "group": "OH", "length_ang": 1.777, "bond_order": 0.79, "charge": -0.89, "hydrogen_bonds_accepted": 0, "angle_from_the_leaving_atom": 92}, {"atoms": "Ge6–O8", "group": "OH", "length_ang": 1.787, "bond_order": 0.77, "charge": -0.87, "hydrogen_bonds_accepted": 0, "angle_from_the_leaving_atom": 88}, {"atoms": "Ge6–O9", "group": "OH", "length_ang": 1.787, "bond_order": 0.73, "charge": -0.88, "hydrogen_bonds_accepted": 1, "angle_from_the_leaving_atom": 90}, {"atoms": "Ge6–N10", "group": "NH₃", "length_ang": 2.031, "bond_order": 0.48, "charge": -0.74, "hydrogen_bonds_accepted": 0, "angle_from_the_leaving_atom": 175}]}, {"point": "saddle 6", "what": "Between the two ends of its descents, Ge6–O5 breaks and H15 moves from O9 to O3.", "unstable_mode_per_cm": "956i", "that_mode_mostly_changes": ["O9–H15", "O3–H15"], "free_energy_at_25_C_kJ_per_mol": {"ωB97M-V": 66.3, "PBE0-D3(BJ)": 61.3, "r²SCAN-D4": 46.6, "LC-ωPBE-D3(BJ)": 69.0, "ωB97M-V in C-PCM": 69.9}, "energy_without_thermal_terms_by_ωB97M-V_kJ_per_mol": -13.8, "centre": "Ge6", "centre's_charge": 1.69, "centre's_neighbours": [{"atoms": "Ge6–O5", "group": "OH(Ge), which leaves", "length_ang": 2.135, "bond_order": 0.33, "charge": -0.81, "hydrogen_bonds_accepted": 0}, {"atoms": "Ge6–O7", "group": "OH", "length_ang": 1.786, "bond_order": 0.76, "charge": -0.89, "hydrogen_bonds_accepted": 0, "angle_from_the_leaving_atom": 90}, {"atoms": "Ge6–O8", "group": "OH", "length_ang": 1.797, "bond_order": 0.74, "charge": -0.88, "hydrogen_bonds_accepted": 0, "angle_from_the_leaving_atom": 86}, {"atoms": "Ge6–O9", "group": "O", "length_ang": 1.752, "bond_order": 0.87, "charge": -0.96, "hydrogen_bonds_accepted": 2, "angle_from_the_leaving_atom": 90}, {"atoms": "Ge6–N10", "group": "NH₃", "length_ang": 2.025, "bond_order": 0.48, "charge": -0.74, "hydrogen_bonds_accepted": 0, "angle_from_the_leaving_atom": 174}], "other_changing_bonds": [{"atoms": "O3–H15", "length_ang": 1.212, "bond_order": 0.43}, {"atoms": "O9–H15", "length_ang": 1.226, "bond_order": 0.41}]}, "the products' complex"], "barrier_at_25_C_kJ_per_mol": {"ωB97M-V": 68.5, "PBE0-D3(BJ)": 61.3, "r²SCAN-D4": 54.2, "LC-ωPBE-D3(BJ)": 69.0, "ωB97M-V in C-PCM": 81.7}}, "net_reaction": {"about": "That bond's reaction with the neutral reagent, between separate molecules in the continuum with no explicit water, each at 1 mol/L but for water, which is pure. Against eight measured equilibria, ωB97M-V's net reactions are 28 kJ/mol (109%) too favourable for the four in which HF replaces a borate's OH, and 6 (47%) off on average for the rest.", "smiles": "N + [OH][Ge]([OH])([OH])[O][Ge]([OH])([OH])[OH] >> [NH2][Ge]([OH])([OH])[OH] + [OH][Ge]([OH])([OH])[OH]", "free_energy_at_25_C_kJ_per_mol": {"ωB97M-V": 14.9, "PBE0-D3(BJ)": 13.9, "r²SCAN-D4": 18.5, "LC-ωPBE-D3(BJ)": 13.2, "CCSD(T)": 14.8, "ωB97M-V in C-PCM": 22.8}, "energy_without_thermal_terms_by_ωB97M-V_kJ_per_mol": 25.5}, "other_saddles_or_held_points": {"about": "These are the structures' own B3LYP-D4 energies, with no thermal terms, above the reactants' complex. None is on the paths above.", "list": [{"between": ["the products' complex", "intermediate 1"], "is_a_saddle": true, "energy_kJ_per_mol": 60.0, "changing_bonds_ang": ["O–Ge 2.78"]}]}, "starts_in_the_search": 9811, "series": ["Ge–OGe(OH)₃, with OH or F on the centre, in which what changes is the number of F groups on the centre", "Ge(OH)₃ bound to a bridge or a halogen, in which what changes is the group that leaves", "M(OH)₃–OM(OH)₃, in which what changes is the element M", "Ge(OH)₃–OGe(OH)₃ with each etchant"], "structures_ang": {"the separate cluster": ["O -1.713 0.677 0.645", "Ge -0.489 -0.357 1.429", "O 0.066 0.239 2.997", "O -1.063 -1.975 1.843", "O 0.837 -0.387 0.258", "Ge 0.955 0.186 -1.424", "O 2.352 1.255 -1.607", "O -0.570 0.955 -1.904", "O 1.410 -1.136 -2.508", "H -2.595 0.633 1.051", "H 0.411 1.146 2.950", "H -1.401 -2.460 1.071", "H 2.268 2.072 -1.087", "H -1.192 0.974 -1.143", "H 0.725 -1.821 -2.571"], "the reactants' complex": ["O -1.467 0.072 1.280", "Ge -1.548 -1.489 0.555", "O -2.447 -2.736 1.475", "O -2.411 -1.562 -1.008", "O 0.082 -2.216 0.270", "Ge 1.651 -1.463 -0.040", "O 2.464 -0.936 1.438", "O 2.737 -2.700 -0.700", "O 1.474 -0.129 -1.210", "N -1.361 2.012 -0.570", "O 0.732 0.941 2.337", "O -0.853 0.044 -2.639", "O 1.453 2.257 0.082", "H -1.479 1.262 0.191", "H -2.244 -2.702 2.424", "H -1.927 -1.027 -1.681", "H 1.908 -0.254 1.900", "H 2.331 -3.207 -1.422", "H 1.526 0.764 -0.769", "H -0.435 2.450 -0.445", "H -2.100 2.718 -0.519", "H -1.376 1.539 -1.488", "H -0.154 0.576 1.988", "H 0.585 1.228 3.250", "H -0.735 -0.086 -3.591", "H 0.040 -0.075 -2.229", "H 1.293 1.929 1.002", "H 2.261 2.790 0.119"], "saddle 1": ["O -1.377 -3.175 -0.948", "Ge -1.002 -1.652 -0.118", "O 0.003 -2.055 1.286", "O -2.508 -0.907 0.411", "O -0.101 -0.629 -1.263", "Ge 0.908 0.805 -0.990", "O 0.521 1.722 0.484", "O 1.237 1.774 -2.436", "O 2.505 0.016 -0.704", "N -1.555 1.979 -1.694", "O 2.524 -2.440 0.485", "O 1.007 0.189 2.629", "O -2.080 1.556 1.436", "H -1.908 -3.048 -1.751", "H 0.928 -2.307 0.999", "H -2.370 -0.004 0.813", "H 0.826 1.212 1.289", "H 0.410 2.229 -2.674", "H 3.206 0.643 -0.464", "H -1.750 2.910 -1.320", "H -2.139 1.325 -1.169", "H -1.907 1.968 -2.654", "H 2.628 -3.107 -0.211", "H 2.594 -1.568 0.023", "H 0.618 -0.630 2.242", "H 1.933 -0.036 2.807", "H -1.982 1.518 2.400", "H -1.168 1.714 1.095"], "intermediate 1": ["O 0.647 -0.387 -2.611", "Ge -0.847 0.180 -1.824", "O -1.327 1.751 -2.484", "O -2.177 -0.924 -2.239", "O -0.624 0.279 -0.073", "Ge -0.746 -1.071 1.229", "O -2.099 -1.886 0.331", "O 0.920 -1.706 1.037", "O -1.126 0.141 2.512", "N -0.923 -2.465 2.765", "O 2.563 -0.177 -0.655", "O 1.356 2.080 0.318", "O 0.617 3.570 -1.874", "H 1.411 -0.341 -1.985", "H -0.626 2.438 -2.326", "H -2.348 -1.462 -1.431", "H -2.353 -2.754 0.678", "H 1.462 -1.182 0.407", "H -1.170 1.026 2.117", "H -0.245 -2.257 3.504", "H -0.738 -3.421 2.447", "H -1.853 -2.457 3.197", "H 3.524 -0.275 -0.727", "H 2.394 0.714 -0.269", "H 1.422 2.439 1.215", "H 0.570 1.474 0.315", "H 1.350 3.549 -2.508", "H 0.965 3.123 -1.065"], "saddle 2": ["O -1.077 -1.062 3.354", "Ge -0.243 -1.039 1.778", "O 1.456 -1.448 2.049", "O -0.972 -2.246 0.677", "O -0.436 0.585 1.152", "Ge -1.274 1.302 -0.315", "O -2.480 2.450 0.393", "O -2.255 -0.267 -0.526", "O -1.304 1.747 -2.089", "N 0.277 2.643 -0.254", "O 1.005 -0.100 -1.471", "O 2.935 0.137 0.420", "O 0.733 -2.824 -1.395", "H -0.948 -1.898 3.830", "H 2.056 -0.904 1.469", "H -1.598 -1.719 0.110", "H -2.713 2.191 1.299", "H -2.853 -0.258 -1.288", "H -1.789 1.102 -2.625", "H 0.469 2.937 0.707", "H 0.080 3.477 -0.812", "H 1.108 0.207 -2.384", "H 1.547 -3.237 -1.072", "H 1.131 2.214 -0.622", "H 0.147 -2.757 -0.602", "H 3.759 -0.257 0.098", "H 0.925 -1.085 -1.530", "H 2.313 0.109 -0.351"], "intermediate 2": ["O 3.209 0.481 0.325", "Ge 1.923 -0.570 -0.353", "O 1.636 -1.962 0.717", "O 2.477 -1.114 -1.947", "O 0.526 0.473 -0.455", "Ge -1.230 0.219 0.094", "O -1.612 -0.904 -1.341", "O -0.692 1.642 1.585", "O -0.799 -1.109 1.356", "N -1.623 1.886 -1.035", "O -2.973 0.429 0.704", "O 0.153 -2.064 -3.011", "O 1.829 1.661 2.445", "H 4.035 0.008 0.518", "H 0.723 -1.808 1.091", "H 1.698 -1.514 -2.420", "H -2.532 -1.207 -1.317", "H -1.258 1.580 2.371", "H -1.452 -1.824 1.314", "H -1.416 2.747 -0.522", "H -2.607 1.921 -1.313", "H -3.130 -0.141 1.471", "H 0.258 1.603 1.908", "H -1.054 1.888 -1.885", "H -0.521 -1.670 -2.392", "H 0.068 -3.023 -2.898", "H 1.944 1.100 3.228", "H 2.420 1.270 1.762"], "saddle 3": ["O 3.341 -0.524 -1.077", "Ge 1.722 -1.055 -0.585", "O 1.965 -1.432 1.146", "O 1.171 -2.430 -1.555", "O 0.505 0.232 -0.731", "Ge -1.416 -0.212 -0.262", "O -1.309 -1.466 -1.674", "O -1.421 1.210 1.006", "O -0.773 -1.399 1.057", "N -1.795 1.274 -1.639", "O -3.230 -0.593 -0.071", "O 2.556 1.040 2.344", "O 0.909 2.194 0.621", "H 3.417 -0.410 -2.038", "H 1.039 -1.548 1.473", "H 0.196 -2.263 -1.709", "H -2.079 -2.052 -1.639", "H -1.471 0.824 1.893", "H -1.156 -2.278 0.920", "H -1.647 0.925 -2.589", "H -1.187 2.087 -1.510", "H -3.596 -0.086 0.669", "H -0.031 2.030 0.973", "H -2.764 1.595 -1.572", "H 2.411 0.116 2.033", "H 2.267 1.047 3.270", "H 1.532 1.866 1.342", "H 0.845 1.309 -0.096"], "intermediate 3": ["O 3.607 -0.772 0.480", "Ge 2.000 -1.138 -0.180", "O 1.257 -2.542 0.594", "O 2.310 -1.355 -1.898", "O 0.876 0.239 0.089", "Ge -1.320 0.083 0.571", "O -1.387 -1.076 -0.884", "O -0.864 1.349 1.866", "O -0.858 -1.350 1.675", "N -1.372 1.566 -0.849", "O -3.123 0.219 0.906", "O 0.004 -0.758 -3.148", "O 1.508 2.462 1.385", "H 3.635 -0.853 1.448", "H -0.677 -1.026 2.571", "H 1.489 -1.172 -2.437", "H -1.277 -1.993 -0.590", "H -1.630 1.914 2.051", "H 0.446 -2.217 1.085", "H -2.001 1.313 -1.616", "H -0.445 1.734 -1.250", "H -3.614 -0.389 0.333", "H 0.608 2.219 1.729", "H -1.705 2.448 -0.450", "H -0.566 -0.880 -2.340", "H -0.313 -1.414 -3.787", "H 2.113 2.349 2.134", "H 1.299 1.040 0.514"], "saddle 4": ["O 3.767 -0.747 0.347", "Ge 2.090 -1.113 -0.120", "O 1.390 -2.295 0.997", "O 2.242 -1.722 -1.769", "O 1.033 0.319 -0.118", "Ge -1.487 0.164 0.600", "O -1.460 -0.993 -0.849", "O -0.892 1.474 1.751", "O -0.908 -1.159 1.794", "N -1.441 1.625 -0.812", "O -3.266 0.268 0.953", "O 0.050 -0.821 -3.082", "O 1.482 2.637 1.164", "H 3.873 -0.679 1.310", "H 0.528 -1.928 1.349", "H 1.462 -1.442 -2.322", "H -1.279 -1.898 -0.552", "H -0.750 1.074 2.623", "H -1.549 -1.887 1.815", "H -2.064 1.403 -1.594", "H -0.493 1.724 -1.188", "H -3.762 -0.347 0.392", "H 0.590 2.350 1.488", "H -1.725 2.530 -0.428", "H -0.558 -0.851 -2.296", "H -0.344 -1.423 -3.731", "H 2.056 2.621 1.945", "H 1.414 1.116 0.333"], "the products' complex": ["O 3.499 -2.851 0.283", "Ge 2.214 -1.642 0.075", "O 0.670 -2.320 0.642", "O 2.237 -1.407 -1.677", "O 2.625 -0.181 0.990", "Ge -1.169 1.058 0.772", "O -1.427 0.356 -0.869", "O -2.589 1.655 1.718", "O 0.518 1.485 1.287", "N -1.326 2.894 -0.212", "O -0.982 -0.551 1.705", "O 0.775 0.738 -2.449", "O -1.342 -2.373 -1.239", "H 3.543 -3.195 1.189", "H 0.096 -1.631 1.098", "H 1.705 -0.616 -1.962", "H -1.457 -0.634 -0.889", "H -2.817 1.033 2.427", "H 0.817 2.357 0.987", "H -2.245 2.969 -0.659", "H -0.623 3.004 -0.949", "H -1.814 -1.047 1.721", "H -2.081 -2.884 -0.878", "H -1.236 3.691 0.426", "H -0.044 0.653 -1.899", "H 1.207 1.544 -2.127", "H -0.596 -2.525 -0.613", "H 1.840 0.419 1.103"], "saddle 5": ["O -1.616 3.040 0.308", "Ge -0.280 2.316 -0.649", "O -0.415 2.338 -2.348", "O 1.213 3.076 0.036", "O -0.254 0.644 0.056", "Ge 0.888 -0.319 1.302", "O -0.542 -0.794 2.284", "O 1.451 -1.421 -0.022", "O 1.900 1.071 1.774", "N 1.986 -1.474 2.578", "O -1.872 -0.814 -1.003", "O -0.654 -3.181 -0.609", "O -1.486 0.199 -3.395", "H -1.884 3.905 -0.042", "H -1.084 1.055 -3.021", "H 1.902 3.182 -0.640", "H -1.341 -0.354 1.954", "H 1.289 -1.007 -0.885", "H 1.735 1.865 1.212", "H 1.912 -1.138 3.543", "H 1.673 -2.450 2.570", "H 2.978 -1.468 2.326", "H -1.067 -0.081 -0.451", "H -1.508 -1.739 -0.916", "H -0.999 -3.644 0.171", "H 0.167 -2.735 -0.301", "H -2.293 0.470 -3.858", "H -1.801 -0.542 -1.972"], "intermediate 4": ["O 1.426 1.582 1.285", "Ge 0.359 2.139 0.064", "O 1.015 2.506 -1.552", "O -0.607 3.593 0.437", "O -0.884 0.815 -0.316", "Ge -0.424 -0.989 -1.183", "O -0.439 -1.827 0.384", "O -1.883 -0.786 -2.196", "O 1.103 -0.307 -1.814", "N -0.141 -2.781 -2.098", "O 0.034 -0.235 2.588", "O -2.439 0.542 1.788", "O 2.938 -0.310 0.169", "H 0.630 0.471 2.180", "H 1.193 1.641 -1.981", "H -0.685 3.737 1.394", "H -0.292 -1.243 1.168", "H -2.302 0.071 -2.018", "H 1.837 -0.406 -1.145", "H -0.057 -2.674 -3.114", "H -0.915 -3.429 -1.920", "H 0.717 -3.230 -1.765", "H 0.485 -0.577 3.373", "H 2.413 0.395 0.657", "H -1.565 0.730 0.425", "H -1.651 0.283 2.323", "H 2.867 -1.105 0.719", "H -2.730 1.393 2.149"], "saddle 6": ["O 1.367 1.564 1.421", "Ge 0.373 2.104 0.040", "O 1.197 2.129 -1.484", "O -0.391 3.581 0.651", "O -0.903 0.824 -0.234", "Ge -0.388 -0.997 -1.222", "O -0.418 -1.866 0.337", "O -1.943 -0.821 -2.105", "O 1.098 -0.277 -1.806", "N -0.098 -2.760 -2.176", "O -0.166 -0.353 2.702", "O -2.566 0.502 1.783", "O 2.919 -0.369 0.253", "H 0.443 0.365 2.409", "H 1.171 0.945 -1.741", "H -0.963 4.003 -0.011", "H -0.346 -1.295 1.135", "H -2.368 0.020 -1.876", "H 3.779 -0.064 -0.071", "H -0.051 -2.630 -3.191", "H -0.848 -3.433 -1.986", "H 0.783 -3.193 -1.882", "H 0.218 -0.735 3.505", "H 2.032 0.905 1.082", "H -1.589 0.733 0.499", "H -1.823 0.197 2.356", "H 2.340 -0.422 -0.553", "H -2.859 1.343 2.166"]}, "run_times": ["search by a learned potential (OrbMol-v2) plus a model of solvation (28 atoms): 819 s on 32 vCPUs (AMD EPYC).", "convergence of saddles, with the descents to their ends, by B3LYP-D4 in C-PCM water, in PySCF, 9 runs (28 atoms): 488 to 1,218 s each on 16 vCPUs (AMD EPYC, Intel Xeon).", "relaxation of the lowest candidates by B3LYP-D4 in C-PCM water, in PySCF, 6 runs (28 atoms): 323 to 681 s each on 16 vCPUs (AMD EPYC).", "vibrations by B3LYP-D4 in C-PCM water, in PySCF, 12 runs (28 atoms): 686 to 1,409 s each on 32 vCPUs (AMD EPYC, Intel Xeon).", "def2-TZVPD single points in PySCF, in four functionals in SMD water, and in ωB97M-V also in C-PCM and a vacuum, 14 runs (28 atoms): 666 to 1,145 s each on 8 vCPUs (AMD EPYC, Intel Xeon).", "search by a learned potential (OrbMol-v2) plus a model of solvation, 2 runs (13 to 15 atoms): 130 to 248 s each on 16 vCPUs (AMD EPYC).", "relaxation of the lowest candidates by B3LYP-D4 in C-PCM water, in PySCF (15 atoms): 366 s on 8 vCPUs (Intel Xeon).", "vibrations by B3LYP-D4 in C-PCM water, in PySCF (15 atoms): 256 s on 16 vCPUs (AMD EPYC).", "relaxation of the lowest candidates by B3LYP-D4 in C-PCM water, in PySCF, 4 runs (4 to 13 atoms): 19 to 99 s each on 4 vCPUs (AMD EPYC, Intel Xeon).", "vibrations by B3LYP-D4 in C-PCM water, in PySCF, 4 runs (4 to 13 atoms): 12 to 175 s each on 4 vCPUs (AMD EPYC).", "search by a learned potential (OrbMol-v2) plus a model of solvation, 3 runs (4 to 10 atoms): 14 to 231 s each on 4 vCPUs (AMD EPYC, Intel Xeon).", "def2-TZVPD single points in PySCF, in four functionals in SMD water, and in ωB97M-V also in C-PCM and a vacuum, 5 runs (4 to 15 atoms): 14 to 336 s each on 4 vCPUs (AMD EPYC, Intel Xeon)."]}